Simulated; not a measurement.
{"formula": "Ag2GeO3", "space_group": "P2_12_12_1", "property": "core-level binding energy in X-ray photoemission", "of": {"line": "O 1s"}, "method": {"name": "HSE06 without the valence electrons' spin–orbit coupling, with a core electron taken out of one atom in a supercell of 48 atoms, and the valence electrons relaxed (ΔSCF)", "program": "dft", "known_error": "In our tests without moments, this calculation in HSE06 missed 25 measured lines of B to Ti by 0.45 eV on average, mostly on the low side."}, "notes": ["The hole leaves the supercell charged. The DFT code adds 0.42 eV for its periodic images, with the electrons' permittivity of 5.1 to 5.7 that it gives in r²SCAN.", "Counted from the valence band's top, an energy tells as much of that top as of the atom's charge, and a spectrum that is counted from the Fermi level would lie higher.", "The sites of O are numbered as the structure lists them, and a value without a site is the mean over its atoms.", "The energies are the calculation's own, with no measured line to set their scale. In the supercell, the DFT code's search for a lower state of the electrons was off. Satellites, vibrations and surfaces are left out.", "The remaining notes are on the crystal's structure and ground state.", "r²SCAN puts Cu's and Ag's filled d levels too high, so such a compound's gap is typically 0.8 to 1.5 eV too narrow, and can close."], "structure": {"cell": {"a": 4.655, "b": 6.985, "c": 10.569}, "sites": [["Ag", "4a", 0.0174, 0.1039, 0.2729], ["Ag", "4a", 0.0905, 0.1292, 0.6245], ["Ge", "4a", 0.019, 0.6319, 0.5646], ["O", "4a", 0.1516, 0.9154, 0.959], ["O", "4a", 0.1945, 0.6436, 0.7107], ["O", "4a", 0.2279, 0.3282, 0.9404]], "relaxed_in": "r²SCAN", "starting_structure": "a calculated one from the Materials Project"}, "values": {"binding_energy_from_the_valence_band_top_eV": 528.38, "binding_energy_from_the_valence_band_top_by_site_eV": {"O1": 527.89, "O2": 528.22, "O3": 529.04}, "counted_from": "the valence band's top"}, "ground_state": {"method": "r²SCAN", "program": "dft", "energy_above_hull_meV_per_atom": 15, "magnetic_order": "none"}, "notes_on_the_results": {"notes": ["The same calculation in plain r²SCAN gives a mean of 529.75 eV. Part of that difference is the core's own, and alike in all of the element's crystals."]}, "run_times": {"this_property": ["HSE06 single point (24 atoms, 32 k-points): 44 s on 16 vCPUs (AMD EPYC).", "r²SCAN DFPT permittivity and Born charges with their ground state (24 atoms, 108 k-points, 500-point k-mesh for the density and further k-points of its own for the field's response): 5.3 min on 16 vCPUs (AMD EPYC).", "pydefect, image-charge correction: 1 s on 4 vCPUs (AMD EPYC).", "HSE06 ΔSCF core-level binding energy from a ground state and a spin-polarised core-hole run, 3 runs (48 atoms, 16 k-points): 36 to 52 min each on 32 vCPUs (AMD EPYC), summing to 2.1 h.", "r²SCAN single point (24 atoms, 32 k-points): 16 s on 4 vCPUs (Intel Xeon).", "r²SCAN ΔSCF core-level binding energy from a ground state and a spin-polarised core-hole run, 3 runs (48 atoms, 16 k-points): 53 to 62 s each on 16 vCPUs (AMD EPYC), summing to 2.9 min.", "Together these used 70 vCPU-hours."]}}